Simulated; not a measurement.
{"step": "CH3CHCH* → CH2CHCH* + H*", "face": "NiSi(010)", "about": "Part of a network of reactions for the thermal atomic layer deposition of NiSi on itself. The slab was cut from the crystal at rev-vdW-DF2's lattice (a = 5.156, b = 3.364, c = 5.600 Å), and is 6.7 Å thick, with its lowest 40% of atoms held and Ni and Si outermost. In rev-vdW-DF2 its surface energy is 16% above that of the lowest face that was tried, (111), at chemical potentials midway between those of the film's equilibria with its two neighbouring solids. In rev-vdW-DF2's tests of this slab with Cl, CO and an adatom, a finer k-mesh than the energies' moved an energy of adsorption by up to 0.01 eV (0.9%), a wider cell (where the site was the same) by 0.05 eV (3.9%), and more held layers by 0.03 eV (2.3%), where the percentages are of those energies' mean size. Large adsorbates in the wide cell also shift the top atoms sideways, by up to 0.5 Å, which those tests don't cover. ", "method": "Plane-wave PAW DFT in our DFT code. rev-vdW-DF2 made the structures and vibrations, from starts that learned potentials proposed, and r²SCAN+rVV10, optB88-vdW and RPBE are single points on those structures. optB88-vdW is close kin to rev-vdW-DF2, so their agreement shows little, and RPBE has no dispersion, so it binds large fragments too weakly. A star marks what is adsorbed. Each fragment is alone in its cell on a clean face, where a film that grows is crowded and rough. Energies are electronic, with no zero-point energy unless they say so. The slab is Ni40Si40, with its lowest 32 atoms held, in a cell of 1.16 nm² by 22.5 Å, with a dipole correction. Its k-mesh is 2×2 shifted for structures and 3×3 shifted for energies, which are extrapolated from a Gaussian smearing of 0.2 eV. Each energy had a search for lower electronic states. rev-vdW-DF2's also tested for a magnet, and the other methods have spin only where it found one. Wavenumbers are with the slab held still, so by the reduced mass the stretch of a bond to one of its atoms is too low, by up to about half where that atom is much the lighter. Reactants and products are each at their lowest found, and apart, from runs that aren't among those timed here. Atoms count as bonded within 1.22 times the sum of their covalent radii plus 0.1 Å, and hollows of different stacking aren't told apart.", "search": "The learned potential PET-MAD began 18 scans and 40 guesses with the bonds half made, and refined the lowest, which it also tried at 24 other places. Another learned potential climbed from 32 copies of the lowest tops. DFT tried 1 of the lowest paths, and a lower one may exist. Moves between sites and conformers are taken to be faster than the step. One calculator jumped between all these structures, which is the likely cause of any warning on its trajectory's energy.", "known_errors": ["Against 15 barriers of small molecules on Ru, Rh, Ir and NiAl, derived from measurements (three are those of functionals that match molecular beams, one of them RPBE), the mean absolute error was 0.41 eV (46% of the mean size) in rev-vdW-DF2, 0.50 (55%) in r²SCAN+rVV10, 0.35 (39%) in optB88-vdW and 0.16 (18%) in RPBE. On average rev-vdW-DF2 put the 7 from the gas 0.56 eV (77%) too low, the 5 splittings on the surface 0.29 eV (31%) too low and the 3 recombinations 0.28 eV (22%) too high. In rev-vdW-DF2, 29 differences between them of over 0.2 eV (0.87 on average) were 58% off, and 86% had the right sign. So rev-vdW-DF2 missed our pass mark (0.2 eV and 25%, with differences under 50% off and 85% right in sign). RPBE met it. Trends between faces are barely tested. No measured case had a halogen, a precursor or a large ligand, or was on Mo or a silicide.", "A random 162 steps were searched again on PET-MAD alone, about three times as hard and from another seed. In rev-vdW-DF2 its top was over 0.1 eV lower (about 14% of a typical barrier) in 24, and that much higher in 11. Only 10 of the lower ones were converged saddles that lead to the products, and those were at most 0.5 eV lower.", "As a test of the program alone, VASP made r²SCAN+rVV10 single points on the same structures for 1099 steps of smaller fragments without spin. Its barriers differed from our DFT code's by a mean 0.004 eV (0.6% of their mean size), and by at most 0.03."], "outcome": "The top is a saddle that was converged on DFT's forces, with a negative curvature along its mode. DFT relaxations from its two sides gave the structures before and after it. Those could stop at 0.05 eV/Å, so either may be a shelf and no true minimum.", "top_above_the_reactants_eV": {"rev-vdW-DF2": 0.87, "r²SCAN+rVV10": 0.87, "optB88-vdW": 0.96, "RPBE": 1.02, "range": "0.15 eV, 16% of their mean size (0.09 eV without RPBE)"}, "reaction_energy_eV": {"rev-vdW-DF2": -0.14, "r²SCAN+rVV10": -0.3, "optB88-vdW": -0.14, "RPBE": 0.03, "range": "0.33 eV, 216% of their mean size (0.16 eV without RPBE)", "signs": "too near zero to tell"}, "rates": {"about": "By transition-state theory, at kT/h over the highest in free energy of the top and the two sides, with no tunnelling, diffusion or count of equivalent paths. Where two fragments meet, a constant is per site, and is to be multiplied by both coverages. The adsorbate's atoms vibrate harmonically on a rigid slab, with imaginary modes and those under 50 cm⁻¹ raised to that, which understates the entropy of what is loosely bound.", "°C": [200, 300, 400], "forward": {"rev-vdW-DF2_zero_point_change_to_the_top_eV": -0.12, "rev-vdW-DF2_prefactor_over_the_top_at_300_°C_per_s": "1.9e+12", "log10_rate_constant_per_s": {"rev-vdW-DF2": [4.2, 5.6, 6.6], "r²SCAN+rVV10": [4.2, 5.7, 6.7], "optB88-vdW": [3.3, 4.9, 6.0], "RPBE": [2.6, 4.3, 5.5], "range": [1.6, 1.4, 1.2], "range_without_RPBE": [0.9, 0.8, 0.7]}}, "backward": {"rev-vdW-DF2_zero_point_change_to_the_top_eV": -0.03, "rev-vdW-DF2_prefactor_over_the_top_at_300_°C_per_s": "1.7e+13", "log10_rate_constant_per_s": {"rev-vdW-DF2": [2.7, 4.6, 5.9], "r²SCAN+rVV10": [1.0, 3.2, 4.7], "optB88-vdW": [1.8, 3.8, 5.3], "RPBE": [3.0, 4.8, 6.1], "range": [2.0, 1.6, 1.4], "range_without_RPBE": [1.7, 1.4, 1.2]}}}, "in_rev-vdW-DF2": {"apart": {"CH3CHCH*": "C to 1 Ni and 2 Si; C to 1 Si", "CH2CHCH*": "C to 1 Ni and 1 Si; C to 1 Si (×2)", "H*": "H to 1 Si"}, "along_the_path": {"before": {"eV_against_the_top_on_the_structures_mesh": -0.24, "parting_C5–H8_Å": 1.15, "bonded": "C to 2 Si; C to 1 Ni (×2)"}, "top": {"eV_against_the_top_on_the_structures_mesh": 0.0, "parting_C5–H8_Å": 1.51, "bonded": "C to 2 Si; C to 1 Ni (×2); H to 1 Ni"}, "after": {"eV_against_the_top_on_the_structures_mesh": -0.4, "parting_C5–H8_Å": 2.44, "bonded": "C to 2 Si; C to 1 Ni (×2); H to 2 Ni"}}, "at_the_top": {"bonds_to_the_slab_Å": {"C1–Si(s)": [1.95, 1.96], "C3–Ni(s)": [2.08], "C5–Ni(s)": [2.13], "H8–Ni(s)": [1.59]}, "own_bonds_Å": {"C1–H2": 1.1, "C1–C3": 1.51, "C3–H4": 1.09, "C3–C5": 1.43, "C5–H6": 1.1, "C5–H7": 1.09}, "bader_charge_e": -1.28, "bader_charges_e": {"C1": -1.19, "H2": 0.04, "C3": -0.11, "H4": 0.04, "C5": -0.09, "H6": 0.05, "H7": 0.06, "H8": -0.07}, "work_function_eV": {"clean": 5.01, "with_it": 4.42}, "d_band_centre_of_the_bonded_atoms_when_clean_eV": -1.77, "largest_move_of_a_slab_atom_Å": 0.64, "wavenumbers_cm-1": "881i 143 237 295 326 450 470 550 587 755 857 888 956 1071 1078 1121 1178 1316 1425 1645 2922 2994 3015 3089", "structure_Å": "C1 0.00 0.00 1.27; H2 0.58 -0.48 2.07; C3 -1.24 0.71 1.75; H4 -1.21 1.79 1.91; C5 -2.27 -0.03 2.41; H6 -2.01 -1.02 2.82; H7 -2.99 0.52 3.03; H8 -3.13 -0.78 1.43; Si(s) 1.16 1.00 0.05; Si(s) -0.79 -1.14 -0.11; Ni(s) -2.74 0.32 0.36"}}, "run_times": ["a search for a fragment's poses with the learned potential PET-MAD (88 atoms): 332 s on 16 vCPUs (Intel Xeon).", "a search for a step's saddles with the learned potential PET-MAD (88 atoms): 611 s on 16 vCPUs (Intel Xeon).", "rev-vdW-DF2 search for a saddle and its ends in our DFT code, with the learned potential PET-MAD choosing the steps (88 atoms): 599 s on 16 vCPUs (Intel Xeon).", "rev-vdW-DF2 relaxation of a slab in our DFT code (80 atoms): 40 s on 16 vCPUs (Intel Xeon).", "rev-vdW-DF2 single point on a slab in our DFT code, with a search for lower electronic states, 3 runs (80 to 88 atoms): 25 to 426 s each on 16 vCPUs (AMD EPYC, Intel Xeon).", "r²SCAN+rVV10 single point on a slab in our DFT code, with a search for lower electronic states, 2 runs (80 to 88 atoms): 243 to 293 s each on 16 vCPUs (Intel Xeon).", "optB88-vdW single point on a slab in our DFT code, with a search for lower electronic states, 2 runs (80 to 88 atoms): 48 to 66 s each on 16 vCPUs (Intel Xeon).", "RPBE single point on a slab in our DFT code, with a search for lower electronic states, 2 runs (80 to 88 atoms): 28 to 82 s each on 16 vCPUs (AMD EPYC, Intel Xeon).", "searches for saddles and their ends with a learned potential, and not DFT (88 atoms): 23 s on one shared H100.", "rev-vdW-DF2 force constants of an adsorbate by finite differences in our DFT code, 2 runs (88 atoms): 364 to 442 s each on 16 vCPUs (AMD EPYC, Intel Xeon)."]}